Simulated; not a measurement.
{"formula": "InAl3P4", "space_group": "P-43m", "property": "a dopant's or impurity's charge states, levels and formation energy", "of": {"defect": "Si on Al's site"}, "series": ["Guests on Al's site in InAl3P4 (P-43m)", "Si on Al's site in different crystals"], "results": {"r²SCAN": {"method": {"name": "r²SCAN supercell at one k-point, searched from several starting structures in PBEsol, corrected for its size, and set against HSE06's band edges, with the energies of the states that are stable or nearly so from a larger supercell of 96 atoms", "program": "VASP 6.6.1 for the supercells and the alignment of the band edges, and our DFT code for the host's permittivities, gap in HSE06 and competing phases, with our own scripts for the search, the relaxations and the size correction", "known_error": "As it's run here, 16 levels of single donors were 0.12 eV from measured ones on average, or 39% of their mean depth. It gave no value for 4 more, which may be the harder ones. The tests of the method as it's run here weren't blind: the calculation, and our rules for which values count, were refined after results on those cases had been seen, though nothing was fitted to them. With earlier builds and no larger supercell, a blind test missed our pass mark on 20 donors, whose depths were 0.15 eV from measured ones on average (75% of the mean depth). Formation energies were checked only for 8 interstitial 3d metals in Si, and were 0.43 eV (16%) from measured ones on average, and mostly too low.", "formation_energies": "They are VASP's, all lowered by 0.01 eV, which is our DFT code's difference from it on single points at a charge of +1, each with its own elements. That is because VASP's PAW files here are lighter."}, "values": {"host_band_gap_in_HSE06_eV": 2.4, "stable_charges": [1, 0], "transition_levels": [{"charges": "+1/0", "rests_on": "a hydrogen-like model with r²SCAN's band mass", "above_valence_band_eV": 2.32, "below_conduction_band_eV": 0.08, "kind": "shallow donor"}], "formation_energy_with_fermi_level_at_valence_band_top_eV": {"+1": -1.11, "0": 1.22, "-1": 3.88}, "formation_energy_with_fermi_level_in_mid_gap_eV": 0.09, "growth_for_these_energies": {"favours_the_defect": "most", "chemical_potentials_from_elements_at_0_K_eV": {"Si": 0.0, "Al": -1.13}, "in_equilibrium_with": ["the phases into which the crystal would decompose, in its place", "solid SiP from the Materials Project", "solid AlP from the Materials Project"]}}, "bader_charges": {"method": "Bader's partition of r²SCAN's density in our DFT code, on VASP's structures and spins, in units of e. They are usually much smaller than formal charges.", "by_the_cell's_charge": {"+1": {"guest": 2.01, "atom_that_it_replaces": 2.2, "nearest_neighbours": [{"element": "P", "count": 4, "mean_charge": -1.7, "in_the_perfect_crystal": -1.89}]}}}, "second_code": {"method": "Our DFT code repeated the stable states in r²SCAN as single points on VASP's structures and spins, with its own PAW files and its own energies of the elements. It then searched each for a lower electronic state, with the spin free and the atoms held. The structures, the band edges, any change in a larger supercell and any hydrogen-like estimate are taken from the first calculation, so those aren't checked.", "formation_energy_from_the_elements_in_mid_gap": {"VASP_eV": 1.23, "dft_eV": 1.22, "difference_as_percent": -0.8}, "search_by_charge": {"+1": "It found no state more than 0.05 eV lower."}}}, "HSE06": {"method": {"name": "HSE06 supercell at one k-point, with the atoms relaxed from where r²SCAN left them after a search in PBEsol, and corrected for its size, with r²SCAN's changes of energy in a larger supercell of 96 atoms", "program": "Our DFT code, after the semilocal runs in VASP 6.6.1, with our own scripts for the search, the relaxations and the size correction", "known_error": "As it's run here, 19 levels of single donors were 0.10 eV from measured ones on average, or 32% of their mean depth. It gave no value for 1 more, which may be the harder ones. The tests of the method as it's run here weren't blind: the calculation, and our rules for which values count, were refined after results on those cases had been seen, though nothing was fitted to them. With an earlier build of VASP, no larger supercell and the atoms held, a blind test missed our pass mark on 20 donors, whose depths were 0.13 eV from measured ones on average (59% of the mean depth)."}, "values": {"host_band_gap_eV": 2.4, "stable_charges": [1, 0], "transition_levels": [{"charges": "+1/0", "rests_on": "a hydrogen-like model with r²SCAN's band mass", "above_valence_band_eV": 2.32, "below_conduction_band_eV": 0.08, "kind": "shallow donor"}]}}, "DD-RSH-CAM": {"method": {"name": "DD-RSH-CAM supercell at one k-point, with the atoms relaxed from where r²SCAN left them after a search in PBEsol, and corrected for its size, with r²SCAN's changes of energy in a larger supercell of 96 atoms", "program": "Our DFT code, after the semilocal runs in VASP 6.6.1, with our own scripts for the search, the relaxations and the size correction", "known_error": "As it's run here, 20 levels of single donors were 0.15 eV from measured ones on average, or 50% of their mean depth, and mostly too deep. The tests of the method as it's run here weren't blind: the calculation, and our rules for which values count, were refined after results on those cases had been seen, though nothing was fitted to them. With an earlier build of VASP, no larger supercell and the atoms held, a blind test missed our pass mark on 17 donors, whose depths were 0.19 eV from measured ones on average (79% of the mean depth)."}, "values": {"stable_charges": null, "transition_levels": null}}}, "agreement": "The functionals r²SCAN and HSE06 agree that this defect can turn positive (a donor level), and that it is stable at a charge of +1 and 0. A level counts here however deep it is, and needn't dope the crystal. The defect has no settled list of charges in DD-RSH-CAM. The one level that can be compared is (+1/0): r²SCAN and HSE06 make it shallow by the same hydrogen-like model, and differ by under 1% of the gap. Levels that aren't settled in DD-RSH-CAM are left out of this comparison, and may differ more. These results aren't independent: the hybrids start from r²SCAN's structures and spins, or from each other's, and try no other charge, and r²SCAN takes HSE06's band edges.", "formation_energy_from_the_elements_in_mid_gap": {"about": "The guest comes from its element at 0 K, and any atom that it replaces returns to its own, so no compound limits their chemical potentials. The Fermi level is in the middle of HSE06's gap, and each method has its own lowest charge there. The elements have r²SCAN's structures and magnetic orders in each method, but for weak moments and moves worth under 0.05 eV, and any change that r²SCAN found in a larger supercell is added in each. Unless it's noted otherwise, the r²SCAN and rev-vdW-DF2 values are VASP's, shifted by our DFT code's difference from it on single points in r²SCAN. The HSE06 value comes from the same code and supercells as its levels, with no dispersion forces. The rev-vdW-DF2 value comes from single points in VASP on r²SCAN's structures and spins, at each charge within 0.5 eV of the lowest in r²SCAN. HSE06's and rev-vdW-DF2's formation energies haven't been checked against measurements.", "r²SCAN": {"program": "VASP, shifted towards our DFT code", "charge": 1, "energy_eV": 1.22}, "HSE06": {"program": "our DFT code", "charge": 1, "energy_eV": 1.23, "by_charge_with_fermi_level_at_valence_band_top_eV": {"+1": 0.03}}, "rev-vdW-DF2": {"program": "VASP, shifted towards our DFT code", "charge": 1, "energy_eV": 1.16}, "agreement": {"on_the_sign": "they agree", "spread_eV": 0.07, "spread_as_percent_of_the_mean_size": 6}}, "explaining_quantities": {"about": "These are for the first supercell, and the charges that came out stable, except those whose energy is only an estimate. Each functional relaxes from the last one's structure, and stops once it's predicted to gain under 8 meV more (16 in r²SCAN, after its first step), so distances may be a few hundredths of an Å off its own minimum, or still the last one's. One k-point can split bonds that should be equal, by as much as 6% for a soft centre in a narrow gap, and so a splitting of that size doesn't show a real distortion. A guest's move off its site may be false too. Orbitals are Kohn–Sham ones at the supercell's one k-point, which misses the band edges, and count from that functional's own valence-band top with no correction for the cell's charge, so they aren't transition levels. The nearest atoms needn't all be bonded.", "host_band_edges_on_r²SCAN's_structure_with_the_mean_potentials_aligned": {"r²SCAN": {"valence_band_top_eV": 0.0, "conduction_band_bottom_eV": 2.06}, "HSE06": {"valence_band_top_eV": -0.28, "conduction_band_bottom_eV": 2.12}}, "host_static_permittivity_in_r²SCAN_principal_values": [10.2, 10.2, 10.2], "r²SCAN": {"moments_and_shares": "within VASP's atomic spheres", "nearest_atoms_of_the_replaced_atom_Å": {"P": [2.38, 2.38, 2.38, 2.38]}, "by_charge": {"+1": {"no_atom_moved_in_this_functional": true, "nearest_atoms_Å": {"P": [2.29, 2.3, 2.3, 2.3]}, "guest_off_its_site_Å": 0.0, "largest_move_of_a_host_atom_Å": 0.09, "the_cell's_moment_μB": 0, "highest_filled_orbital": {"eV": -0.47, "percent_on_the_guest": 0}, "lowest_empty_orbital": {"eV": 2.27, "percent_on_the_guest": 14}}}}, "HSE06": {"moments_and_shares": "Hirshfeld's and Voronoi's, in our DFT code", "nearest_atoms_of_the_replaced_atom_Å": {"P": [2.38, 2.38, 2.38, 2.39]}, "by_charge": {"+1": {"no_atom_moved_in_this_functional": true, "nearest_atoms_Å": {"P": [2.3, 2.3, 2.3, 2.3]}, "guest_off_its_site_Å": 0.0, "largest_move_of_a_host_atom_Å": 0.09, "the_cell's_moment_μB": 0, "highest_filled_orbital": {"eV": -0.51, "percent_on_the_guest": 0}, "lowest_empty_orbital": {"eV": 2.66, "percent_on_the_guest": 6}}}}, "DD-RSH-CAM": {"moments_and_shares": "Hirshfeld's and Voronoi's, in our DFT code", "nearest_atoms_of_the_replaced_atom_Å": {"P": [2.38, 2.38, 2.38, 2.38]}, "by_charge": {"+1": {"is_settled": false, "no_atom_moved_in_this_functional": true, "nearest_atoms_Å": {"P": [2.29, 2.3, 2.3, 2.3]}, "guest_off_its_site_Å": 0.0, "largest_move_of_a_host_atom_Å": 0.09, "the_cell's_moment_μB": 0, "highest_filled_orbital": {"eV": -0.51, "percent_on_the_guest": 0}, "lowest_empty_orbital": {"eV": 2.82, "percent_on_the_guest": 6}}, "0": {"is_settled": false, "no_atom_moved_in_this_functional": true, "nearest_atoms_Å": {"P": [2.29, 2.29, 2.31, 2.31]}, "guest_off_its_site_Å": 0.03, "largest_move_of_a_host_atom_Å": 0.09, "the_cell's_moment_μB": 1, "moment_on_the_guest_μB": 0.06, "highest_filled_orbital": {"eV": 2.29, "percent_on_the_guest": 6}, "lowest_empty_orbital": {"eV": 2.84, "percent_on_the_guest": 6}}}}}, "structure": {"host": {"relaxed_in": "r²SCAN", "relaxed_by": "our DFT code", "cell": {"a": 5.579}, "sites": [["In", "1a", 0, 0, 0], ["Al", "3c", 0, 0.5, 0.5], ["P", "4e", 0.261, 0.261, 0.261]], "starting_structure": "an ordered model of a disordered alloy, made by putting other elements into a structure from the Materials Project or the Crystallography Open Database and relaxing it with the learned potential PET-OMat"}, "defect_in_r²SCAN": {"supercell_vectors_Å": [[-5.579, -5.579, 5.579], [-5.579, 5.579, 5.579], [-5.579, 0.0, -11.159]], "the_16_nearest_atoms_from_the_guest_by_charge_Å": {"+1": [["P", 1.39, 1.29, 1.29], ["P", -1.39, 1.29, -1.29], ["P", -1.39, -1.29, 1.29], ["P", 1.39, -1.29, -1.3], ["Al", 2.77, -2.77, 0.04], ["Al", -2.77, -2.77, -0.04], ["Al", 2.78, -0.03, 2.78], ["Al", -2.78, 2.78, 0.03], ["Al", 2.78, 2.78, -0.03], ["Al", -2.78, -0.03, -2.79], ["Al", -2.77, 0.04, 2.79], ["Al", 2.77, 0.04, -2.79], ["In", 0.03, -2.79, 2.79], ["In", -0.03, -2.79, -2.8], ["In", -0.02, 2.79, 2.8], ["In", 0.02, 2.79, -2.8]]}}}, "notes": {"on all the methods": ["Charges from +1 to −1 were calculated, in a supercell of 48 atoms whose images lie 9.7 Å apart. There, at one mean-value k-point, away from Γ, VASP relaxed 28 defect structures with PBEsol, and then, with r²SCAN, the best at each charge that the defect held. A relaxation stops, often at its first step in the second functional, once it is predicted to gain under 4 meV more in the first or 8 meV in the second (16 after its first step), and that gain is counted. One that runs out of steps may have up to 50 meV left. The size correction (after Kumagai and Oba) uses a static permittivity of 10.2. Of the structures in PBEsol, 16 began from random distortions, at charges of +1 and −1, and ten of these came to no usable end. Where PBEsol left other forms near the best there, the lowest few were relaxed in r²SCAN too. Last, one in PBEsol began from the best structure of a nearby charge. That stage found no clearly lower state that is counted.", "Every value leaves out spin–orbit coupling, which in r²SCAN narrows the host's gap by 0.04 eV (2%).", "The host was relaxed with its symmetry kept. On a coarser k-mesh that both codes took, VASP's gap with the supercell's PAW files differs from our DFT code's in HSE06 by +0.001 eV (+0.1%), and in DD-RSH-CAM by +0.004 eV (+0.1%).", "DD-RSH-CAM's share of exact exchange comes from the electronic permittivity in r²SCAN, and wasn't made self-consistent. Fitted to the screening in the random-phase approximation on r²SCAN's bands, its inverse range is 1.23 Å⁻¹.", "The search can still miss a lower structure. In 91 settled defects of a random sample, twelve further random starting structures at each charge that they held lowered the least energy at some Fermi level by over 0.1 eV in 11, in r²SCAN's first supercell. The median of those falls was 0.4 eV (17% of the gap), and the largest 1.9 eV. Counting unstable charges too, 27 of 424 states fell by over 0.1 eV. This record's values include no such further random structures.", "To scale any error here, 0.1 eV is 4.2% of this crystal's gap in HSE06. The tests and other runs of ours that the methods' notes cite mostly used earlier builds of the programs."], "on r²SCAN": ["Aligned by the mean electrostatic potential, HSE06's valence-band top lies 0.28 eV below r²SCAN's, and its conduction-band bottom 0.06 eV above r²SCAN's, whose gap is 2.06 eV with the supercell's settings. Unless it is said below, a deep level stays put while those edges move, so its depth changes by that edge's shift.", "With r²SCAN, VASP also relaxed the states that are stable or nearly so in a larger supercell, of 96 atoms whose images lie 13.7 Å apart, and corrected them likewise. That changed their energies by 0.00 eV at +1 and −0.01 eV at −1. The results include those changes, while the structures are the first cell's. Any other charge takes the change of the nearest one that was repeated. Counting from the valence-band top, the first cell alone gave (+1/0) shallow, about 0.078 eV from the conduction-band bottom by a hydrogen-like model.", "The level (+1/0) is shallow: no deeper state of its electron was found by a search that began in PBEsol, and a hydrogen-like model with a calculated band mass of 0.6 free-electron masses binds it by roughly 0.078 eV. No negative state was found to be stable in the gap (though the crossing (+1/−1) lies only 0.09 eV inside the conduction band).", "At a charge of +1, it has 4 P at 2.30 Å, where Al had 4 P at 2.38 Å.", "At a charge of −1 it or the atoms near it can rearrange, but the best such structure that was found misses being stable by 0.27 eV where it comes nearest: it has 3 P at 2.28 to 2.33 Å, where Al had 4 P at 2.38 Å (of which 1 P is now 3.57 Å away), and lies 1.3 Å off the site.", "These energies put the crystal 12 meV per atom above its competing phases of other formulas, which is within the functional's error, so it is taken as level with them, which narrows the chemical potentials' range or fixes them.", "With the Fermi level less than 1.11 eV above the valence-band top its energy is below zero, so it would form until it had pushed the Fermi level back.", "HSE06 often makes so wide a gap too narrow, by a few tenths of an eV or, in the widest, by over 2 eV, so levels may lie further from one edge or both than is given, and one just inside the true gap may be missed. The edges' error also passes into the formation energies of charged states, and of those with a shallow or localised carrier.", "The chemical potentials rest on energies at 0 K in r²SCAN, by our DFT code, of the elements, the host and any competing phases, each relaxed within its symmetry and searched for lower magnetic states in small cells. Those phases were picked from lists of known and predicted crystals by earlier calculations and learned potentials' estimates, so one may have been missed. Unmeasured cells that seem to be only the host with a little of the guest weren't counted.", "The formation energy depends only on the difference between the two chemical potentials, and other pairs may give the same.", "Only the nearest neighbours are listed, so longer bonds may be left out."], "on HSE06": ["Our DFT code then relaxed the perfect cell and three of the defect's structures in HSE06, on the same lattice. The perfect cell's atoms moved by up to 0.01 Å, which gained 0.00 eV, and the defect's structures were given the same moves beforehand. The valence-band top and the gap of 2.40 eV are HSE06's by our DFT code for the crystal's own cell, whose atoms were relaxed likewise, but on a k-mesh and with its symmetry kept. That hardly changed the gap.", "At each structure's end our DFT code searched for a lower electronic state, with the net spin free. The atoms were held in that search, so it can miss a state that is lower only once they have moved. For the states that count it found none more than 0.03 eV lower.", "With r²SCAN, VASP also relaxed the states that are stable or nearly so in a larger supercell, of 96 atoms whose images lie 13.7 Å apart, and corrected them likewise. That changed their energies by 0.00 eV at +1 and −0.01 eV at −1. HSE06 wasn't run in that cell, and its energies at those charges are given the same changes. Any other charge takes the change of the nearest one that was repeated.", "As the Fermi level rises through the gap, the defect's charge goes from +1 to 0. (+1/0) is shallow: no deeper state of its electron was found, and a hydrogen-like model with a calculated band mass of 0.6 free-electron masses binds it by roughly 0.078 eV. No negative state was found to be stable in the gap (though the crossing (+1/−1) lies only 0.08 eV inside the conduction band).", "Counting from the valence-band top, the study from r²SCAN's energies, in the same gap, has (+1/0) shallow, about 0.078 eV from the conduction-band bottom by a hydrogen-like model.", "At a charge of +1, it has 4 P at 2.30 Å, where Al had 4 P at 2.38 Å.", "At a charge of −1 it can rearrange, but the best such structure that was found misses being stable by 0.23 eV where it comes nearest: it has 3 P at 2.28 to 2.33 Å, where Al had 4 P at 2.38 Å (of which 1 P is now 3.54 Å away), and lies 1.3 Å off the site.", "The defect's own relaxation in HSE06 gained 0.00 eV at +1, 0.00 eV at 0 and 0.01 eV at −1.", "A shallow level's depth isn't the hybrid's own, since the model takes the mass and permittivity that the study in r²SCAN used. HSE06 often makes so wide a gap too narrow, by a few tenths of an eV or, in the widest, by over 2 eV, so levels may lie further from one edge or both than is given, and one just inside the true gap may be missed.", "Only the nearest neighbours are listed, so longer bonds may be left out."], "on DD-RSH-CAM": ["Our DFT code then relaxed the perfect cell and three of the defect's structures in DD-RSH-CAM, on the same lattice. The perfect cell's atoms hardly moved. The valence-band top and the gap of 2.55 eV are DD-RSH-CAM's by our DFT code for the crystal's own cell, whose atoms were relaxed likewise, but on a k-mesh and with its symmetry kept. That hardly changed the gap. DD-RSH-CAM's share of exact exchange falls from 100% at short range to 13% at long range, which is the inverse of the crystal's electronic permittivity, and is half way between at 0.4 Å.", "At each structure's end our DFT code searched for a lower electronic state, with the net spin free. The atoms were held in that search, so it can miss a state that is lower only once they have moved. For the states that count it found none more than 0.03 eV lower.", "With r²SCAN, VASP also relaxed the states that are stable or nearly so in a larger supercell, of 96 atoms whose images lie 13.7 Å apart, and corrected them likewise. That changed their energies by 0.00 eV at +1 and −0.01 eV at −1. DD-RSH-CAM wasn't run in that cell, and its energies at those charges are given the same changes. Any other charge takes the change of the nearest one that was repeated.", "Its levels in DD-RSH-CAM aren't settled, since at a charge of 0 a carrier has a wide orbital, which in so small a cell gains up to 0.2 eV too much by exchange with itself.", "Counting from the valence-band top, the study from r²SCAN's energies, in HSE06's gap of 2.4 eV, has (+1/0) shallow, about 0.078 eV from the conduction-band bottom by a hydrogen-like model.", "These further numbers aren't settled. By DD-RSH-CAM's own states, at +1, 0 and −1, (+1/0) lies 0.12 eV below the conduction-band bottom. The energy of so spread an electron depends on the cell. At its one k-point, the perfect crystal's lowest empty level lies 0.43 eV above the conduction-band bottom, and the electron gains up to 0.23 eV by exchange with itself."]}, "run_times": ["HSE06 single point, with a search for lower states, in our DFT code (48 atoms): 54 s on 8 vCPUs (AMD EPYC).", "HSE06 relaxation, with a search for lower states, in our DFT code, 4 runs (48 atoms): 34 to 105 s each on 8 vCPUs (AMD EPYC, Intel Xeon).", "HSE06 band edges of the host in our DFT code, 2 runs (8 atoms): 5 to 9 s each on 16 vCPUs (AMD EPYC).", "HSE06 relaxation of the host's own cell in our DFT code (8 atoms): 13 s on 8 vCPUs (AMD EPYC).", "DD-RSH-CAM single point, with a search for lower states, in our DFT code (48 atoms): 67 s on 8 vCPUs (AMD EPYC).", "DD-RSH-CAM relaxation, with a search for lower states, in our DFT code, 4 runs (48 atoms): 33 to 149 s each on 8 vCPUs (AMD EPYC).", "DD-RSH-CAM band edges of the host in our DFT code, 2 runs (8 atoms): 6 to 10 s each on 16 vCPUs (AMD EPYC).", "DD-RSH-CAM relaxation of the host's own cell in our DFT code (8 atoms): 36 s on 8 vCPUs (Intel Xeon).", "HSE06 single point of a reference in our DFT code, 2 runs (1 to 2 atoms): 7 to 11 s each on 8 vCPUs (AMD EPYC).", "r²SCAN single point, with a search for lower states, in our DFT code, 2 runs (48 atoms): 20 to 22 s each on 8 vCPUs (AMD EPYC).", "r²SCAN single point of a reference in our DFT code, 2 runs (1 to 2 atoms): 2 to 7 s each on 8 vCPUs (AMD EPYC, Intel Xeon)."]}